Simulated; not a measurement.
{"formula": "Ce3Sn7", "space_group": "Cmmm", "property": "phonon-limited electrical resistivity", "method": {"name": "An attempt at harmonic phonons and their coupling to each spin's electrons by linear response in PBEsol, without spin–orbit coupling, and then at the Boltzmann equation with the spins held as they came out, whose result our own script scales to the converged plasma energies", "program": "dft"}, "notes": ["Magnons and disorder of the spins are left out. They add to the resistivity and mix the two spins' currents, the more so the nearer the ordering temperature is, which isn't calculated here. PBEsol treats the f electrons of Ce as ordinary band electrons, which is wrong where they are nearly localised. Spin–orbit coupling, which mixes the spins, is left out too, and may matter with Ce.", "These numbers are for spins that are held in order, which can itself make directions differ. If the real crystal orders only below 300 K, or not at all, then at 300 K its current isn't polarised, and any disordered moments may scatter more than the phonons do.", "It's in PBEsol since we don't run r²SCAN's linear response on magnets.", "The remaining notes are on the crystal's structure and ground state.", "r²SCAN leaves the 4f electron of trivalent Ce at the Fermi level, which can make an insulator a metal. A partly filled 4f shell has several states in r²SCAN, and a calculation can end in one that is up to 0.1 eV per atom above the lowest.", "r²SCAN can give a metal moments that are too large, or that the real one lacks, and can choose the wrong order."], "caution": "Some of these results are doubtful; see the notes after them.", "structure": {"cell": {"a": 4.554, "b": 26.01, "c": 4.639}, "sites": [["Ce", "2a", 0, 0, 0], ["Ce", "4i", 0, 0.183, 0], ["Sn", "2c", 0.5, 0, 0.5], ["Sn", "4i", 0, 0.4071, 0], ["Sn", "4j", 0, 0.0939, 0.5], ["Sn", "4j", 0, 0.2878, 0.5]], "relaxed_in": "r²SCAN", "starting_structure": "a calculated one from the Materials Project"}, "values": {"resistivity_300K_microohm_cm": null}, "ground_state": {"method": "r²SCAN", "program": "dft", "energy_above_hull_meV_per_atom": 0, "magnetic_order": "antiferromagnetic"}, "notes_on_the_results": {"notes": ["No value is given. PBEsol loses or turns 77% of its moments, so the response would be of another state than the ground state's. Either state may be the real one.", "Its moments change by 45% with the smearing and k-points of the linear response, so they are too fragile for it. The run's numbers follow all the same. They may be far off.", "The DFT code relaxed the crystal again in PBEsol, starting from the ground state's magnetic order, where its volume is 6.8% smaller, its cell's proportions change by 4% and its atoms move by up to 0.12 Å. The moments within its atoms' spheres are 57% below the ground state's. Linear response gave its harmonic phonons and their coupling to each spin's electrons, on a mesh that stands for a supercell 13 Å wide.", "With the spins held as they came out, the Boltzmann equation gives a perfect crystal 45.9 μΩ cm from phonons at 300 K, as the inverse of its mean conductivity. It is 33.8 along a, 69.1 along b and 46.8 along c. The mean free path, weighted by the current, is 6.07 nm.", "Carriers, in PBEsol: those of each spin have a plasma energy of 1.50 eV and 0.67 states per eV per atom, with λ = 0.15 and λ_tr = 0.18. λ_tr counts each collision by how much it turns the current.", "The two spins conduct alike along every direction, so the current isn't polarised.", "By Drude's formula, the resistivity is scaled from the plasma energies on the Fermi surface's mesh to the converged ones. On half as many points along each axis of that mesh, it differs by up to 31%. For any spin that carries much of the current, the full mesh's density of states is within 3% of the converged one. The phonons' own mesh wasn't refined. At q = (0, 1, 0), q = (0.25, 0.75, 0.25) and q = (0.5, 0.5, 0) in the reciprocal axes of the cell that is given, where a distortion would double the magnetic cell, the phonons are merely interpolated, so an instability there could be missed.", "The remaining notes are on the crystal's structure and ground state.", "A further run with spin–orbit coupling ended with markedly other moments than the ground state's, which may or may not be the coupling's doing."], "on_the_method": {"known_error": "It leaves out magnons and disorder of the spins, and in our tests it gave 0.24 to 0.79 times the measured resistivities of seven magnets that are ordered at 300 K, and Fe's current a polarisation of 21%, against 77% measured in a film (arXiv:2412.20531), but no crystal in those tests has f electrons among its bands. Those runs had passed the checks that this one failed."}}, "run_times": {"this_property": ["PBEsol single point (20 atoms, 18 k-points, spin-polarised): 34 s on 4 vCPUs (Intel Xeon).", "PBEsol single point (20 atoms, 192 k-points, spin-polarised): 30 s on 16 vCPUs (Intel Xeon).", "PBEsol relaxation (20 atoms, 72 k-points, spin-polarised, 5 steps): 42 s on 16 vCPUs (Intel Xeon).", "PBEsol DFPT electron–phonon coupling with its ground state and Boltzmann resistivity (20 atoms, 108 k-points, 4-point q-mesh, 2,048-point fine k- and q-mesh, spin-polarised): 9.8 h on 60 vCPUs (Intel Xeon).", "Together these used 589 vCPU-hours."]}}